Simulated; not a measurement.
{"formula": "La2AuGaSe5", "space_group": "Cmc2_1", "property": "electric field gradients and quadrupole couplings", "method": {"name": "r²SCAN+rVV10", "program": "dft", "known_error": "These runs use's own PAW data, which differ from the ground state's."}, "notes": ["The gradients are for atoms at rest. Vzz is the tensor's principal value of largest size. A coupling is the size of eQVzz/h, for the isotope's tabulated quadrupole moment Q (Stone, IAEA, INDC(NDS)-0833, 2021). A site's number counts its element's sites in the structure's order.", "Spin–orbit coupling is left out, which can move the gradients at and beside Au. In our tests it moved some heavy elements' by next to nothing, and Bi's in Bi₂Se₃ by over half."], "caution": "Some of these results are doubtful; see the notes after them.", "structure": {"cell": {"a": 4.177, "b": 18.434, "c": 11.741}, "sites": [["La", "4a", 0, 0.1144, 0], ["La", "4a", 0, 0.1169, 0.3846], ["Au", "4a", 0, 0.2523, 0.5912], ["Ga", "4a", 0, 0.4105, 0.216], ["Se", "4a", 0, 0.0392, 0.6308], ["Se", "4a", 0, 0.3093, 0.3458], ["Se", "4a", 0, 0.3167, 0.0368], ["Se", "4a", 0, 0.3703, 0.692], ["Se", "4a", 0, 0.4928, 0.3981]], "relaxed_in": "r²SCAN+rVV10", "starting_structure": "a calculated one from the Alexandria database"}, "values": {"sites": {"La1": {"Vzz_1e21_V_per_m2": 7.42, "asymmetry": 0.71, "isotope": "139La", "quadrupole_coupling_size_MHz": 37.0, "highest_NQR_line_MHz": 7.5}, "La2": {"Vzz_1e21_V_per_m2": 7.7, "asymmetry": 0.83, "isotope": "139La", "quadrupole_coupling_size_MHz": 38.4, "highest_NQR_line_MHz": 7.61}, "Au": {"Vzz_1e21_V_per_m2": 38.4, "asymmetry": 0.26, "Vzz_axis": "at 87° to its shortest bond (to Se)", "isotope": "197Au", "quadrupole_coupling_size_MHz": 508, "highest_NQR_line_MHz": 257}, "Ga": {"Vzz_1e21_V_per_m2": -4.07, "asymmetry": 0.84, "isotope": "69Ga", "quadrupole_coupling_size_MHz": 16.8, "highest_NQR_line_MHz": 9.35}, "Se1": {"Vzz_1e21_V_per_m2": -23.7, "asymmetry": 0.7}, "Se2": {"Vzz_1e21_V_per_m2": 25.2, "asymmetry": 0.04}, "Se3": {"Vzz_1e21_V_per_m2": -12.6, "asymmetry": 0.53}, "Se4": {"Vzz_1e21_V_per_m2": 16.8, "asymmetry": 0.1}, "Se5": {"Vzz_1e21_V_per_m2": 6.34, "asymmetry": 0.41}}}, "ground_state": {"method": "r²SCAN+rVV10", "program": "dft", "energy_above_hull_meV_per_atom": 92, "magnetic_order": "none"}, "notes_on_the_results": {"notes": ["By Löwdin's projections in the DFT code, Au's d orbitals hold 9.70 electrons, and dxy + dx²−y² − (dxz + dyz)/2 − dz² is −0.06, with z along the axis of Vzz. These counts move charge from anions to cations, so they compare only between sites with like neighbours, and to about 0.03 electron. A positive imbalance makes Vzz more positive, but uneven p orbitals, which aren't counted, often outweigh it.", "The gradient at Au is less sure than the known error says. Those of linear gold(I) were 11 to 38% too small, and those of square-planar gold(III) up to 1.9 mm/s off, most of all where the measured one is near zero.", "Where the asymmetry is near 1, Vzz's sign and axis say little.", "The remaining notes are on the crystal's structure and ground state.", "At its size, the gap in r²SCAN+rVV10 is typically 20 to 40% too narrow, by our tests, and can be under half the real one."]}, "run_times": {"this_property": ["r²SCAN+rVV10 single point with electric field gradients (18 atoms, 80 k-points): 56 s on 4 vCPUs (Intel Xeon).", "r²SCAN+rVV10 single point (18 atoms, 80 k-points): 39 s on 16 vCPUs (AMD EPYC).", "Together these used 14 vCPU-minutes."]}}